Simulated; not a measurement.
{"material": "amorphous Hf₅₆La₃₇Si₇ oxide", "nominal_atomic_percent": {"Hf": 19.89, "La": 13.14, "O": 64.48, "Si": 2.49}, "how_its_cells_were_made": "The learned potential PET-MAD-S 1.6 cooled 6 melts of about 100 atoms (starting temperature 4300 to 4500 K) at 95 to 99 K/ps, with its pressure corrected to DFT's, to 45% of their starting temperature, and then to 300 K in a few ps. VASP, in r²SCAN+rVV10 without spin, then relaxed each glass's atoms and volume at 0 K. Springs kept the hot anions from pairing. So fast a quench leaves more disorder than a real glass has, and the composition may really crystallise or unmix.", "cell": "Number 5 of 6. One cell's values scatter about the glass's.", "atoms_in_the_cell": {"Hf": 20, "La": 14, "O": 65, "Si": 2}, "structure": {"method": "A learned potential's quench, last relaxed in r²SCAN+rVV10 by our DFT code.", "cubic_cell_side_angstrom": 11.353, "positions_angstrom": {"Hf": [[7.2, 6.78, 5.14], [4.89, 2.12, 7.54], [1.52, 0.4, 10.85], [3.72, 10.57, 7.9], [2.17, 8.77, 5.56], [6.91, 4.45, 8.68], [7.02, 3.65, 5.44], [3.84, 10.19, 2.3], [0.95, 5.8, 5.12], [9.21, 1.06, 4.43], [0.26, 11.32, 6.37], [2.16, 5.95, 10.42], [8.0, 7.47, 8.78], [10.57, 5.32, 8.1], [1.07, 7.78, 1.58], [10.27, 5.69, 0.1], [3.45, 9.03, 10.58], [0.41, 11.16, 2.98], [3.77, 7.03, 3.49], [1.5, 3.13, 8.24]], "La": [[4.58, 2.78, 10.89], [9.71, 4.36, 3.34], [9.36, 2.03, 7.9], [10.03, 8.42, 5.89], [9.65, 1.47, 0.41], [6.59, 1.14, 2.33], [6.77, 10.9, 10.31], [3.19, 1.29, 4.73], [10.98, 8.92, 9.63], [6.88, 5.53, 0.71], [1.5, 3.6, 1.66], [9.0, 9.08, 1.96], [4.2, 6.34, 7.58], [5.97, 9.92, 5.01]], "O": [[0.14, 1.13, 4.55], [6.31, 6.32, 9.03], [5.32, 6.97, 1.97], [8.21, 8.25, 4.18], [9.84, 7.26, 8.01], [0.44, 1.53, 7.56], [6.37, 5.22, 6.51], [9.73, 11.08, 3.02], [5.74, 3.6, 1.84], [8.77, 4.48, 7.76], [4.63, 0.97, 9.04], [0.14, 9.45, 2.01], [8.76, 2.22, 2.69], [7.53, 5.07, 4.13], [11.14, 9.81, 7.55], [10.99, 3.57, 9.05], [7.29, 7.99, 0.67], [6.78, 3.76, 10.52], [2.07, 2.14, 10.03], [5.05, 9.3, 0.46], [4.88, 9.61, 9.21], [4.94, 3.85, 8.59], [2.8, 10.63, 0.55], [7.38, 0.35, 4.5], [3.67, 7.14, 9.8], [6.05, 9.46, 2.65], [0.67, 1.13, 1.31], [0.84, 7.52, 6.37], [4.84, 0.3, 6.47], [5.39, 0.85, 0.45], [3.63, 9.08, 4.13], [0.6, 4.58, 6.8], [3.04, 2.55, 6.9], [8.4, 1.25, 9.77], [2.3, 10.37, 9.37], [9.57, 0.23, 6.27], [1.54, 7.17, 3.53], [8.04, 11.1, 0.89], [3.1, 4.54, 0.13], [0.94, 5.84, 0.91], [3.08, 8.24, 1.77], [3.47, 2.56, 2.66], [8.41, 9.15, 9.6], [0.73, 4.35, 3.72], [3.68, 8.75, 6.99], [0.16, 6.13, 9.74], [3.88, 5.04, 3.26], [2.43, 4.95, 8.71], [8.73, 5.91, 10.1], [6.86, 2.62, 7.25], [5.45, 7.38, 4.72], [10.57, 3.77, 0.85], [10.32, 6.17, 5.01], [7.52, 7.91, 6.83], [8.89, 2.91, 5.32], [1.62, 8.1, 10.93], [3.0, 6.55, 5.44], [10.46, 7.67, 0.58], [5.36, 3.02, 4.42], [0.46, 9.8, 4.8], [2.37, 11.19, 3.16], [11.06, 11.16, 10.49], [8.91, 5.73, 1.63], [2.29, 10.82, 6.34], [4.84, 0.12, 3.56]], "Si": [[4.63, 3.64, 3.02], [5.95, 8.37, 1.45]]}}, "density": {"method": "The volume that VASP's r²SCAN+rVV10 gave after the learned potential's quench.", "known_error": "It was 4% from the measured density (root mean square) in 45 oxide glasses and dense films.", "g_per_cm3": 7.5}, "thermal_conductivity": {"method": "Calculated by the harmonic theory of Allen and Feldman, in r²SCAN+rVV10 without spin, by our plane-wave PAW DFT code. That relaxed the cell's atoms again at its volume, to 0.003 eV/Å, and found its force constants by perturbation theory, at 500 eV and Γ. They were interpolated to 4×4×4 wavevectors, with the long-ranged forces of the Born charges. A mode's diffusivity sums its couplings to the others by the heat flux, and we gave that sum's delta function a Gaussian's standard deviation of 0.98 meV, which is four spacings of the lower half of the modes. The modes have Bose–Einstein statistics, and the structure is frozen at every temperature. Anharmonicity, the long free paths of sound waves, any electrons' heat and a film's interfaces are left out.", "known_error": "It usually reads low, and it failed its check on films. For about 55 bulk oxide glasses at room temperature, it gave a median 0.8 of the measured value, and 0.65 to 1.1 for eight in ten. About a quarter of those were measured as diffusivities, which we multiplied by our own heat capacities. For 19 oxide and nitride films the median was 0.8 too, but that range was 0.5 to 1.6, and it predicted the changes between one laboratory's films no better than assuming none. In–Zn and In–Ga–Zn oxides read 0.45 to 0.75, and no oxide of Hf or Zr could be checked. Other temperatures are nearly unchecked, and the cold values can be much lower still, as Si₃N₄'s was at 100 K.", "at_300_k_w_per_m_k": 0.685, "along_x_y_and_z_at_300_k_w_per_m_k": [0.704, 0.65, 0.702], "by_temperature_w_per_m_k": {"100 K": 0.377, "150 K": 0.498, "200 K": 0.584, "250 K": 0.644, "300 K": 0.685, "400 K": 0.736, "500 K": 0.763, "600 K": 0.779}}, "dielectric_response": {"method": "Perturbation theory in r²SCAN+rVV10 by our DFT code, on a shifted 2×2×2 mesh, with the ions' part from the harmonic modes at Γ. One soft mode can dominate that part in a cell.", "known_error": "These weren't themselves checked against measurements. In 356 oxide cells both constants were a median 2% above those of a method in VASP, whose static constant erred by about 25% against measured oxides. That one was 1.6 to 1.8 times too high for five of nine films with much La or Zr, and only 0.4 to 0.6 of the four highest measured constants, those of Nb₂O₅, SrTa₂O₆, LaLuO₃ and a bismuth borate.", "electronic_dielectric_constant": 4.04, "static_dielectric_constant": 18.6, "mean_born_charges_e": {"Hf": 4.7, "La": 4.16, "O": -2.44, "Si": 3.31}}, "run_times": ["r²SCAN+rVV10 relaxation, perturbation theory with a field and Allen–Feldman sums in our DFT code (101 atoms): 939 s on 16 vCPUs (AMD EPYC)."]}